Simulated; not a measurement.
{"formula": "PbAt2", "space_group": "P6_3mc", "property": "relaxed structure and formation energy", "method": {"name": "r²SCAN+rVV10", "program": "dft", "known_error": "On layered crystals in our tests, it missed measured formation enthalpies by 0.08 eV per atom and volumes by 1.9% on average."}, "notes": ["A learned potential took the relaxation's first steps, and DFT finished it. No distortion of lower symmetry was looked for, except any that an order of spins or orbitals brings, so the crystal may be unstable against one.", "The values with spin–orbit coupling rest on a further run, with no atom moved. All the others leave it out. In our tests on four compounds of Pb, formation energies lay 0.12 eV per atom below measured enthalpies on average without the coupling, and 0.03 below with it.", "The hull is built from a list of measured and predicted phases of these elements, in the same method. Most of those were relaxed by a learned potential and then loosely by DFT, which in a few left the potential's cell as it was.", "A label such as At1 counts that element's sites, in the structure's order.", "Nearly all the compounds of At from which the hull is built are copies of like elements' compounds, so a missing competing phase is likelier than usual.", "Spin–orbit coupling, left out unless a result names it, is strong in At. In our r²SCAN tests it raised four astatides' formation energies by 0.2 eV per At atom, lowered KAtF₄'s by as much, and narrowed the astatides' gaps by up to 0.9 eV.", "Astatine has no stable isotope, so this crystal is radioactive.", "Its two gaps alone don't show whether spin–orbit coupling has inverted the bands.", "Without spin–orbit coupling, the gap in r²SCAN+rVV10 of a compound of Pb, Bi or Po can be far wider than the real one, as it is in PbTe and Bi₂Te₃.", "With spin–orbit coupling a gap in r²SCAN+rVV10 is usually too narrow, unless the bands are inverted, so it needn't be nearer the real one than the gap without."], "values": {"formation_energy_eV_per_atom": -0.57, "energy_above_hull_meV_per_atom": 0, "band_gap_eV": 1.85, "gap_is_direct": true, "least_direct_gap_eV": 1.85, "density_g_per_cm3": 7.79, "volume_Å3_per_atom": 44.54, "magnetic_order": "none", "formation_energy_with_spin_orbit_eV_per_atom": -0.42, "band_gap_with_spin_orbit_eV": 0.61, "least_direct_gap_with_spin_orbit_eV": 0.61, "dimensions_of_bonding": 2, "is_polar": true, "nearest_neighbours_Å": {"Pb–At": 3.31}, "neighbours": {"Pb": "6 At at 3.31 Å [PbAt₆ octahedron]", "At1": "3 Pb at 3.31 Å", "At2": "3 Pb at 3.31 Å"}, "lowest_mixture_of_other_formulas": [{"formula": "PbAt3", "space_group": "C2/m", "share_of_atoms": 0.889, "formation_energy_eV_per_atom": -0.389, "structure_is_by_analogy": true}, {"formula": "Pb", "share_of_atoms": 0.111}], "energy_above_that_mixture_meV_per_atom": -224}, "structure": {"cell": {"a": 4.607, "c": 14.537}, "sites": [["Pb", "2b", "1/3", "2/3", 0], ["At", "2a", 0, 0, 0.1358], ["At", "2b", "1/3", "2/3", 0.3642]], "relaxed_in": "r²SCAN+rVV10", "before_relaxation": {"source": "a guess, made by putting other elements into another crystal's structure, with its cell estimated from like compounds, by learned potentials and a fit to DFT's volumes", "space_group": "P6_3mc", "cell": {"a": 4.657, "c": 15.116}, "sites": [["Pb", "2b", "1/3", "2/3", 0], ["At", "2a", 0, 0, 0.1355], ["At", "2b", "1/3", "2/3", 0.3645]]}}, "notes_on_the_results": {"notes": ["The strongest bonds, judged by their lengths, form layers, and the shortest contact between those is At–At at 4.25 Å.", "The formation energy is relative to fcc Pb and solid At₂ (a calculated form, as the solid has never been made).", "Another structure of this formula, one built by analogy with a form of PbI₂, in space group R-3m, is level with the crystal, and has nearly the same volume.", "The relaxed crystal is itself among the listed phases, one built by analogy with a form of PbI₂.", "No moments survive from a start with parallel spins.", "The band gap is direct, at Γ."]}, "run_times": {"relaxation_and_ground_state": ["The learned potential PET-MAD, first guess at the structure, which DFT may not use (6 atoms): 12 s on 4 vCPUs (Intel Xeon).", "r²SCAN+rVV10 single point, 2 runs (6 atoms, 50 k-points): 23 s and 58 s (spin-polarised) on 4 vCPUs (Intel Xeon).", "r²SCAN+rVV10 relaxation, 2 runs (6 atoms): 3.8 min (192 k-points, 7 steps) and 13 min (50 k-points, 28 steps) on 4 vCPUs (Intel Xeon).", "r²SCAN+rVV10 single point with band energies, 2 runs (6 atoms, 50 k-points): 26 s (bands at 3 k-points) and 55 s (bands at 44 k-points) on 4 vCPUs (Intel Xeon).", "r²SCAN+rVV10+SOC single point with band energies (6 atoms, 50 k-points, bands at 8 k-points): 2.2 min on 4 vCPUs (Intel Xeon).", "r²SCAN+rVV10+SOC single point with band energies (6 atoms, 50 k-points, with a search for the band edges over many further k-points): 70 s on 16 vCPUs (Intel Xeon).", "Together these used 1.8 vCPU-hours."]}}